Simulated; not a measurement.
{"fragment": "Mo((CH3)3CN)2(CH3NCH2)(N(CH3)2)", "formula": "MoC12H29N4", "face": "Mo₃Si(110)", "about": "Part of a network of reactions for the thermal atomic layer deposition of Mo3Si on itself. The slab was cut from the crystal at rev-vdW-DF2's lattice (a = 4.891 Å), and is 6.7 Å thick, with its lowest 44% of atoms held and Si outermost. In rev-vdW-DF2 it had the lowest surface energy of 15 endings of 5 low-index faces that aren't polar, each in its smallest cell, at chemical potentials midway between those of the film's equilibria with its two neighbouring solids. In rev-vdW-DF2's tests of this slab with Cl, CO and an adatom, a finer k-mesh than the energies' moved an energy of adsorption by up to 0.008 eV (0.5%), a wider cell (where the site was the same) by 0.005 eV (0.3%), and more held layers by 0.05 eV (3.1%), where the percentages are of those energies' mean size.", "method": "Plane-wave PAW DFT. rev-vdW-DF2 made the structures and vibrations, from starts that learned potentials proposed, and r²SCAN+rVV10, optB88-vdW and RPBE are single points on those structures. optB88-vdW is close kin to rev-vdW-DF2, so their agreement shows little, and RPBE has no dispersion, so it binds large fragments too weakly. A star marks what is adsorbed. Each fragment is alone in its cell on a clean face, where a film that grows is crowded and rough. Energies are electronic, with no zero-point energy unless they say so. The slab is Mo72Si36, with its lowest 48 atoms held, in a cell of 2.03 nm² by 27.5 Å, with a dipole correction. Its k-mesh is 2×2 shifted for structures and 2×2 shifted for energies, which are extrapolated from a Gaussian smearing of 0.2 eV. Each energy had a search for lower electronic states. rev-vdW-DF2's also tested for a magnet, and the other methods have spin only where it found one. Free molecules and solids were relaxed in rev-vdW-DF2 too, in cells and meshes of their own, and each method has one cutoff for them and the slab. Atoms count as bonded within 1.22 times the sum of their covalent radii plus 0.1 Å, and hollows of different stacking aren't told apart. Wavenumbers are with the slab held still, so by the reduced mass the stretch of a bond to one of its atoms is too low, by up to about half where that atom is much the lighter.", "search": "The learned potential PET-MAD relaxed 112 starts, which were made by docking it at random sites. It then tried 96 changes to the lowest. Another learned potential relaxed 144 more starts. DFT relaxed 4 of the proposed structures.", "known_errors": ["Against 9 binding energies of H, O and small molecules on Ru, Rh and Ir, derived from measurements, the mean absolute error was 0.33 eV (29% of the mean size) in rev-vdW-DF2, 0.49 (43%) in r²SCAN+rVV10, 0.33 (29%) in optB88-vdW and 0.29 (25%) in RPBE. In rev-vdW-DF2, all of them were too strong. RPBE's error is mostly that of NH₃ and two alkanes, which it binds too weakly or not at all. In rev-vdW-DF2, 7 differences between them of over 0.2 eV (0.61 on average) were 25% off, and 100% had the right sign. So rev-vdW-DF2 missed our pass mark (0.2 eV and 25%, with differences under 50% off and 85% right in sign). Trends between faces are barely tested. No measured case had a halogen, a precursor or a large ligand, or was on Mo or a compound.", "In all 26 whole reactions that were checked against tabulated enthalpies (of metal halides, carbonyls and RuO₄), all four methods put the way from the gaseous precursor to the film too far uphill, by a mean 1.6 to 1.9 eV a molecule (47% to 57% of the mean size). Their spread doesn't show this error, and how it's shared among the steps is unknown.", "A random 75 early fragments were searched again, about three times as hard and from another seed. In rev-vdW-DF2 that found a state over 0.1 eV lower (3% of a mean formation energy) in 6 of them, by at most 0.8 eV. The larger ones among them had had about 50 to 65 starts on PET-MAD, where later ones have 112."], "first_starts_that_became_something_else_on_PET-MAD": {"Mo((CH3)3CN)2(N(CH3)2)* + CH3NCH2*": 11, "Mo((CH3)3CN)2(CH3NCH2)* + N(CH3)2*": 11, "Mo((CH3)3CN)(CH3NCH2)(N(CH3)2)* + (CH3)3CN*": 3, "Mo(CH3C(CH3)2NCH2NCH3)((CH3)3CN)(N(CH3)2)*": 1}, "formation_energy_eV": {"reaction": "Mo(solid) + 12 CH4(g) + 4 NH3(g) → Mo((CH3)3CN)2(CH3NCH2)(N(CH3)2)* + 15.5 H2(g)", "rev-vdW-DF2": 7.8, "r²SCAN+rVV10": 9.14, "optB88-vdW": 7.31, "RPBE": 13.54, "range": "6.23 eV, 66% of their mean size (1.83 eV without RPBE)", "signs": "agree"}, "in_rev-vdW-DF2": {"bonded": "Mo to 2 Mo and 2 Si; C to 1 Mo; N to 1 Si (×2); N to 1 Mo", "bonds_to_the_slab_Å": {"Mo1–Mo(s)": [2.74, 2.98], "Mo1–Si(s)": [2.81, 2.86], "C2–Mo(s)": [2.23], "N5–Si(s)": [1.81], "N37–Mo(s)": [2.13], "N42–Si(s)": [1.84]}, "own_bonds_Å": {"Mo1–N5": 2.29, "C2–N5": 1.5, "N5–C6": 1.47, "C10–C14": 1.54, "C14–C15": 1.54, "C14–C19": 1.54, "Mo1–N23": 1.77, "C14–N23": 1.44, "C24–C28": 1.54, "C28–C29": 1.54, "C28–C33": 1.54, "Mo1–N37": 1.94, "C28–N37": 1.5, "Mo1–N42": 2.33, "C38–N42": 1.47, "N42–C43": 1.47}, "bader_charge_e": -1.57, "bader_charges_e": {"Mo1": 1.55, "C2": -0.03, "N5": -1.37, "C6": 0.32, "C10": 0.03, "C14": 0.4, "C15": 0.03, "C19": 0.03, "N23": -1.05, "C24": 0.01, "C28": 0.32, "C29": 0.02, "C33": 0.02, "N37": -1.07, "C38": 0.3, "N42": -1.36, "C43": 0.31}, "work_function_eV": {"clean": 4.7, "with_it": 4.03}, "d_band_centre_of_the_bonded_atoms_when_clean_eV": -0.28, "largest_move_of_a_slab_atom_Å": 0.33, "poses_and_their_eV_above_it_on_the_structures_mesh": [["Mo to 2 Mo and 2 Si; C to 1 Mo; N to 1 Si (×2); N to 1 Mo", 0.0], ["Mo to 2 Mo and 2 Si; C to 1 Si; N to 1 Mo; N to 1 Si (×2)", 0.13], ["Mo to 2 Mo and 2 Si; C to 1 Si; H to 1 Mo; N to 1 Mo (×2); N to 1 Si (×2)", 0.39], ["Mo to 2 Mo and 2 Si; N to 1 Mo; N to 1 Si (×2)", 0.45]], "structure_Å": "Mo1 0.00 0.00 1.91; C2 2.35 -2.18 1.60; H3 1.61 -2.73 2.20; H4 3.36 -2.44 1.94; N5 2.17 -0.70 1.78; C6 3.23 -0.15 2.64; H7 4.22 -0.46 2.26; H8 3.19 0.94 2.64; H9 3.11 -0.53 3.67; C10 0.99 -2.16 5.08; H11 1.68 -2.59 4.35; H12 0.90 -2.84 5.93; H13 1.40 -1.20 5.44; C14 -0.40 -1.93 4.45; C15 -0.98 -3.27 3.96; H16 -0.32 -3.72 3.21; H17 -1.97 -3.11 3.49; H18 -1.10 -3.97 4.80; C19 -1.33 -1.32 5.52; H20 -2.35 -1.20 5.14; H21 -0.95 -0.33 5.83; H22 -1.36 -1.97 6.40; N23 -0.27 -1.01 3.34; C24 -0.01 3.91 3.23; H25 -0.89 3.56 3.78; H26 0.49 4.68 3.85; H27 -0.34 4.41 2.31; C28 0.99 2.77 2.97; C29 1.08 1.99 4.30; H30 0.12 1.50 4.52; H31 1.32 2.68 5.11; H32 1.85 1.21 4.27; C33 2.35 3.44 2.67; H34 2.25 4.21 1.90; H35 2.73 3.92 3.59; H36 3.10 2.73 2.32; N37 0.60 1.85 1.85; C38 -3.12 -0.31 2.34; H39 -4.16 -0.08 2.03; H40 -3.08 -0.38 3.44; H41 -2.82 -1.27 1.92; N42 -2.21 0.76 1.90; C43 -2.61 2.01 2.55; H44 -2.03 2.85 2.13; H45 -2.43 1.95 3.64; H46 -3.68 2.21 2.37; Mo(s) -0.47 -1.08 -0.56; Mo(s) 0.60 1.94 -0.27; Si(s) -1.99 0.92 0.08; Si(s) 2.08 -0.20 0.04; Mo(s) 2.29 -2.75 -0.55"}, "run_times": ["a search for a fragment's poses with the learned potential PET-MAD (154 atoms): 1,648 s on 16 vCPUs (Intel Xeon).", "relaxations with a learned potential, and not DFT (154 atoms): 40 s on one shared H100.", "rev-vdW-DF2 relaxation of a slab, 5 runs (108 to 154 atoms): 55 to 1,286 s each on 16 vCPUs (AMD EPYC, Intel Xeon).", "rev-vdW-DF2 single point on a slab, with a search for lower electronic states, 3 runs (108 to 154 atoms): 47 to 674 s each on 16 vCPUs (AMD EPYC).", "r²SCAN+rVV10 single point on a slab, with a search for lower electronic states, 2 runs (108 to 154 atoms): 133 to 229 s each on 16 vCPUs (AMD EPYC).", "optB88-vdW single point on a slab, with a search for lower electronic states, 2 runs (108 to 154 atoms): 56 to 104 s each on 16 vCPUs (AMD EPYC).", "RPBE single point on a slab, with a search for lower electronic states, 2 runs (108 to 154 atoms): 42 to 487 s each on 16 vCPUs (AMD EPYC, Intel Xeon).", "rev-vdW-DF2 force constants of an adsorbate by finite differences in the DFT code, 8 runs (154 atoms): 1,293 to 2,442 s each on 16 vCPUs (AMD EPYC, Intel Xeon)."]}